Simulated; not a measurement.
{"property": "migration barrier of a dopant or an impurity", "host": "C", "host_structure": "diamond-cubic", "guest": "Mg", "defect": "interstitial Mg", "charge": 2, "unpaired_electrons": 0, "choice_of_charge": "Only this charge was tried. It needn't be the stable one at a given Fermi level.", "definition": "The highest point of the lowest path that was found on which the guest can travel without end in at least one direction, counted from the defect's lowest form (a form is a relaxed local minimum), at a fixed charge and spin. As for diffusion in equilibrium, the path needn't pass through that form, though a guest that starts there has to get out of it first. The guest may take a host atom's site while that atom stays beside it (within 3.3 Å for the lowest form, unless the path has a lower one, and about 4.7 Å on the way, or 0.3 Å more in the larger cell). It leaves out the energy to form the defect, and any trapping at others.", "method": "Plane-wave PAW DFT in our DFT code, on the host's r²SCAN lattice, with the supercell fixed and all atoms free. Forms were relaxed from many starts and joined by climbing-image elastic bands, in r²SCAN at 420 eV, in 128 sites with one mean-value k-point. The search then went on from its low forms and hops in 432 sites with the Γ point. In all it took 57 relaxations and 26 bands in r²SCAN. r²SCAN's barrier is from single points on the deciding structures, at 520 eV with one mean-value k-point. HSE06's adds to each of those the change from r²SCAN to HSE06 in the 128-site cell, where both relaxed the forms and the bands. HSE06 had no search of its own. The barrier has no spin polarisation. Single points at 420 eV, with the searches' k-points, then tested the lowest form and the highest saddle against r²SCAN's triplet and, if that lay under 2.5 eV above, against a start with opposite spins. Warnings about magnetism can come from those. A charged cell has a uniform background, and no correction, which would nearly cancel in a barrier. There is no zero-point, thermal, spin–orbit or added dispersion term.", "known_errors": "Against measured barriers of interstitials, r²SCAN missed 13 in covalent semiconductors, mostly silicon, by 0.11 eV on average (at worst 0.75 too low); 5 of H, Li and He in TiO₂, SnO₂ and In₂O₃ by 0.42 eV on average (at worst 1.15 too low); and 10 loosely measured ones, most in nitrides, by 0.43 eV on average (at worst 1.15 too low). HSE06 did about as well. None was of a halogen or in HfO₂, ZrO₂ or Al₂O₃, and a measured barrier can include trapping or be along a harder direction. The search can miss a lower form or path. A second one, with other random starts and twice the effort, moved 3 of 97 barriers by over 0.1 eV. VASP, on the same structures, came within 0.02 eV of 18 r²SCAN barriers of closed-shell defects in hosts with a gap, on average, and 0.11 at worst.", "migration_barrier_eV": {"r2SCAN": 2.02, "HSE06": 2.11}, "r2SCAN_barrier_is_for_travel": "in all three dimensions", "directions": {"about": "These are r²SCAN's as relaxed, and those by extent count from form A. Directions and planes are in the conventional cell, and stand for their equivalents, which together may span more dimensions than one path does. All but the lowest had a lighter search, and so are upper bounds.", "r2SCAN_barriers_by_extent_of_travel_eV": {"in all three dimensions": 2.02}}, "path": {"about": "Structures and energies here are r²SCAN's as relaxed, before the final single points, and energies count from form A. A letter stands for all of a form's copies by symmetry, and a hop may be taken either way. Up to five of the lowest forms are listed, with those on the path. Other atoms than those named may lie well off their sites.", "forms": {"A": {"r2SCAN_energy_eV": 0.0, "is": "Mg between the sites. Nearest to the guest are 10 C at 1.73 to 1.92 Å."}}, "hops": [{"hop": 1, "between": ["A", "A"], "largest_moves": "Mg by 1.5 Å", "r2SCAN_energies_along_it_eV": [0.0, 0.83, 2.02, 0.84, 0.0], "is_the_highest": true}], "a_sequence_of_hops_that_repeats": [1], "at_the_highest_saddle": "Nearest to the guest are 6 C at 1.75 Å."}, "r2SCAN_as_relaxed_by_sites_in_the_supercell_eV": {"128": 2.12, "432": 2.02, "128, for the larger cell's form and saddle": 2.12}, "structures": {"about": "The cells are the host's r²SCAN ones. The atoms are those within 4.5 Å of the guest, in Å from it, as r²SCAN relaxed them. The saddle needn't lie beside the lowest form.", "space_group": "Fd-3m (227)", "conventional_cell_ang": [[3.56, 0.0, 0.0], [0.0, 3.56, 0.0], [0.0, 0.0, 3.56]], "supercell_ang": [[0.0, 10.68, 10.68], [10.68, 0.0, 10.68], [10.68, 10.68, 0.0]], "lowest_form": ["Mg 0.00 0.00 0.00", "C -1.00 1.00 -1.00", "C -1.00 -1.00 1.00", "C 1.00 -1.00 -1.00", "C 1.00 1.00 1.00", "C -1.92 0.00 0.00", "C 0.00 1.92 0.00", "C 0.00 0.00 -1.92", "C 0.00 -1.92 0.00", "C 1.92 0.00 0.00", "C 0.00 0.00 1.92", "C -2.71 -0.90 -0.90", "C -2.71 0.90 0.90", "C -0.90 -0.90 -2.71", "C -0.90 2.71 0.90", "C -0.90 -2.71 -0.90", "C 0.90 0.90 -2.71", "C 0.90 2.71 -0.90", "C -0.90 0.90 2.71", "C 2.71 0.90 -0.90", "C 0.90 -2.71 0.90", "C 2.71 -0.90 0.90", "C 0.90 -0.90 2.71", "C -1.78 -1.78 -1.78", "C -1.78 1.78 1.78", "C 1.78 1.78 -1.78", "C 1.78 -1.78 1.78", "C -1.83 1.83 -1.83", "C -1.83 -1.83 1.83", "C 1.83 -1.83 -1.83", "C 1.83 1.83 1.83", "C -2.69 0.89 -2.69", "C -2.69 2.70 -0.89", "C -0.89 2.70 -2.69", "C -2.69 -0.89 2.70", "C -2.69 -2.70 0.89", "C 2.70 -0.89 -2.69", "C 0.89 -2.70 -2.69", "C -0.89 -2.70 2.70", "C 0.89 2.70 2.70", "C 2.70 -2.70 -0.89", "C 2.70 2.70 0.89", "C 2.70 0.89 2.70", "C -3.58 0.00 -1.79", "C -3.58 1.79 0.00", "C -1.79 0.00 -3.58", "C -3.58 0.00 1.79", "C -3.58 -1.79 0.00", "C 0.00 3.58 -1.79", "C -1.79 3.58 0.00", "C 0.00 1.79 -3.58", "C 0.00 -1.79 -3.58", "C 1.79 0.00 -3.58", "C -1.79 0.00 3.58", "C -1.79 -3.58 0.00", "C 0.00 -3.58 -1.79", "C 0.00 3.58 1.79", "C 1.79 3.58 0.00", "C 0.00 -3.58 1.79", "C 0.00 1.79 3.58", "C 0.00 -1.79 3.58", "C 3.58 0.00 -1.79", "C 1.79 -3.58 0.00", "C 3.58 -1.79 0.00", "C 3.58 1.79 0.00", "C 1.79 0.00 3.58", "C 3.58 0.00 1.79"], "highest_saddle": ["Mg 0.00 0.00 0.00", "C -1.58 -0.52 0.52", "C 0.52 -0.52 -1.58", "C 0.52 1.58 0.52", "C -0.52 0.52 1.58", "C 1.58 0.52 -0.52", "C -0.52 -1.58 -0.52", "C -1.31 1.31 -1.31", "C 1.31 -1.31 1.31", "C -2.28 0.43 -0.43", "C -0.43 0.43 -2.28", "C -0.43 2.28 -0.43", "C 0.43 -0.43 2.28", "C 2.28 -0.43 0.43", "C 0.43 -2.28 0.43", "C -1.39 1.39 2.32", "C 1.39 -1.39 -2.32", "C 2.32 1.39 -1.39", "C -1.39 -2.32 -1.39", "C -2.32 -1.39 1.39", "C 1.39 2.32 1.39", "C -1.34 3.14 0.46", "C 0.46 3.14 -1.34", "C -3.14 1.34 0.46", "C 0.46 1.34 -3.14", "C 1.34 0.46 3.14", "C 3.14 0.46 1.34", "C -3.14 -0.46 -1.34", "C -1.34 -0.46 -3.14", "C -0.46 -1.34 3.14", "C 3.14 -1.34 -0.46", "C -0.46 -3.14 1.34", "C 1.34 -3.14 -0.46", "C -2.24 2.24 1.35", "C 1.35 2.24 -2.24", "C 2.24 1.35 2.24", "C -2.24 -1.35 -2.24", "C -1.35 -2.24 2.24", "C 2.24 -2.24 -1.35", "C -2.21 2.21 -2.21", "C 2.21 -2.21 2.21", "C 0.45 3.16 2.26", "C 2.26 3.16 0.45", "C -2.26 0.45 3.16", "C 3.16 0.45 -2.26", "C -0.45 2.26 3.16", "C 3.16 2.26 -0.45", "C 0.45 -2.26 -3.16", "C -3.16 -0.45 2.26", "C 2.26 -0.45 -3.16", "C -3.16 -2.26 0.45", "C -2.26 -3.16 -0.45", "C -0.45 -3.16 -2.26", "C -4.03 0.44 1.35", "C -4.03 -1.35 -0.44", "C -0.44 -1.35 -4.03", "C 1.35 0.44 -4.03", "C -0.44 4.03 1.35", "C 1.35 4.03 -0.44", "C -1.35 -4.03 0.44", "C 0.44 -4.03 -1.35", "C 0.44 1.35 4.03", "C 4.03 1.35 0.44", "C -1.35 -0.44 4.03", "C 4.03 -0.44 -1.35"]}, "warnings_in_any_run_including_those_set_aside": {"cutoff_below_recommended": "The cutoff of 420 eV is below the recommended 500 eV.", "neb_end_point": "The last end point has a residual force of 0.213 eV/Å, so the barrier from this end point is underestimated.", "lost_moment": "An atom or the cell lost its initial magnetic moment."}, "run_times": ["a first look at one charge, with several r²SCAN relaxations side by side, in our DFT code (129 atoms): 83 s on 16 vCPUs (AMD EPYC).", "a stretch of the search, which is many r²SCAN relaxations and elastic bands, in our DFT code, 2 runs (129 to 433 atoms): 637 to 1,556 s each on 16 vCPUs (AMD EPYC).", "r²SCAN single point, in our DFT code, 2 runs (129 atoms): 20 to 33 s each on 16 vCPUs (AMD EPYC).", "r²SCAN single point, at the higher cutoff and on the finer mesh, in our DFT code, 2 runs (433 atoms): 60 to 66 s each on 16 vCPUs (AMD EPYC).", "relaxations in r²SCAN and then in HSE06, in our DFT code (129 atoms): 56 s on 16 vCPUs (AMD EPYC).", "elastic bands in r²SCAN and then in HSE06, with their ends' relaxations, in our DFT code (129 atoms): 121 s on 16 vCPUs (AMD EPYC).", "HSE06 single point, in our DFT code (129 atoms): 31 s on 16 vCPUs (AMD EPYC).", "r²SCAN single points that test a closed shell against spin-polarised states, in our DFT code, 3 runs (129 to 433 atoms): 48 to 159 s each on 16 vCPUs (AMD EPYC)."]}